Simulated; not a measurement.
{"formula": "CuPt2Se4", "space_group": "Fd-3m", "property": "Bader charges", "method": {"name": "r²SCAN, with Bader's analysis of the density", "program": "our DFT code", "known_error": "In our tests on over 100 crystals, our DFT code's and VASP's mean charges of an element differed by 0.01 e in the median, and by about 0.3 e at most, in perchlorates, where our DFT code's match a calculation with all the electrons."}, "notes": ["A Bader charge is not an oxidation state: in a salt it's usually smaller, and in an alloy it also counts how the atoms share the space.", "Our own script averages the atoms' charges, and gives any maximum of the density on a bond between two like atoms of a non-metal or metalloid to those atoms.", "Electrons between the atoms, as in an electride, count as an atom's unless the density has a maximum there.", "The values leave out spin–orbit coupling."], "caution": "The crystal's structure or ground state is in some doubt; see the notes after the results.", "structure": {"origin_choice": 2, "cell": {"a": 10.481}, "sites": [["Cu", "8a", 0.125, 0.125, 0.125], ["Pt", "16d", 0.5, 0.5, 0.5], ["Se", "32e", 0.2587, 0.2587, 0.2587]], "relaxed_in": "r²SCAN", "starting_structure": "a calculated one from the Alexandria database"}, "values": {"mean_charges_e": {"Cu": 0.42, "Pt": 0.19, "Se": -0.2}, "mean_basin_volumes_Å3": {"Cu": 16.2, "Pt": 17.8, "Se": 23.0}}, "ground_state": {"method": "r²SCAN", "program": "our DFT code", "energy_above_hull_meV_per_atom": 45, "magnetic_order": "none"}, "notes_on_the_results": {"notes": ["The remaining notes are on the crystal's structure and ground state.", "Another structure of this formula, one built by analogy with a form of CuPt₂S₄, in space group P2/m, lies 30 meV per atom below the crystal."]}, "run_times": {"this_property": ["Our DFT code, r²SCAN single point with Bader charges (14 atoms, 7×7×7 k-mesh): 47 s on 4 vCPUs (Intel Xeon)."]}}